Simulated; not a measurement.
{"formula": "Y3Ir2Al9", "space_group": "Immm", "property": "electric field gradients and quadrupole couplings", "method": {"name": "r²SCAN", "program": "dft", "known_error": "These runs use's own PAW data, which differ from the ground state's."}, "notes": ["The gradients are for atoms at rest. Vzz is the tensor's principal value of largest size. A coupling is the size of eQVzz/h, for the isotope's tabulated quadrupole moment Q (Stone, IAEA, INDC(NDS)-0833, 2021). A site's number counts its element's sites in the structure's order.", "Spin–orbit coupling is left out, which can move the gradients at and beside Ir. In our tests it moved some heavy elements' by next to nothing, and Bi's in Bi₂Se₃ by over half."], "caution": "Some of these results are doubtful; see the notes after them.", "structure": {"cell": {"a": 4.283, "b": 9.643, "c": 12.315}, "sites": [["Y", "2a", 0, 0, 0], ["Y", "4i", 0, 0, 0.295], ["Ir", "4h", 0, 0.1784, 0.5], ["Al", "2d", 0.5, 0, 0.5], ["Al", "8l", 0, 0.2841, 0.1287], ["Al", "8l", 0, 0.3611, 0.3499]], "relaxed_in": "r²SCAN", "starting_structure": "a calculated one from the Alexandria database"}, "values": {"sites": {"Y1": {"Vzz_1e21_V_per_m2": -6.65, "asymmetry": 0.05}, "Y2": {"Vzz_1e21_V_per_m2": -5.55, "asymmetry": 0.22}, "Ir": {"Vzz_1e21_V_per_m2": 15.5, "asymmetry": 0.97, "isotope": "191Ir", "quadrupole_coupling_size_MHz": 306, "highest_NQR_line_MHz": 176}, "Al1": {"Vzz_1e21_V_per_m2": 1.71, "asymmetry": 0.71, "isotope": "27Al", "quadrupole_coupling_size_MHz": 6.06, "highest_NQR_line_MHz": 1.68}, "Al2": {"Vzz_1e21_V_per_m2": 1.59, "asymmetry": 0.45, "isotope": "27Al", "quadrupole_coupling_size_MHz": 5.63, "highest_NQR_line_MHz": 1.63}, "Al3": {"Vzz_1e21_V_per_m2": 1.86, "asymmetry": 0.62, "isotope": "27Al", "quadrupole_coupling_size_MHz": 6.61, "highest_NQR_line_MHz": 1.86}}}, "ground_state": {"method": "r²SCAN", "program": "dft", "energy_above_hull_meV_per_atom": 98, "magnetic_order": "none"}, "notes_on_the_results": {"notes": ["By Löwdin's projections in the DFT code, Ir's d orbitals hold 8.16 electrons, and dxy + dx²−y² − (dxz + dyz)/2 − dz² is −0.02, with z along the axis of Vzz. These counts move charge from anions to cations, so they compare only between sites with like neighbours, and to about 0.03 electron. A positive imbalance makes Vzz more positive, but uneven p orbitals, which aren't counted, often outweigh it.", "The gradient at Ir is less sure than the known error says.", "At Y1, Y2, Al1, Al2 and Al3, a coarser mesh of k-points may change the gradient by up to a quarter, or by 0.04 × 10²¹ V/m² where it is small.", "Where the asymmetry is near 1, Vzz's sign and axis say little."]}, "run_times": {"this_property": ["r²SCAN single point with electric field gradients (14 atoms, 768 k-points): 1.7 min on 4 vCPUs (Intel Xeon).", "r²SCAN single point with electric field gradients on a coarser k-mesh as a check (14 atoms, 375 k-points): 38 s on 4 vCPUs (Intel Xeon).", "r²SCAN single point (14 atoms, 375 k-points): 12 s on 16 vCPUs (Intel Xeon).", "Together these used 13 vCPU-minutes."]}}